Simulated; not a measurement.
{"formula": "CdSe", "space_group": "F-43m", "property": "relaxed structure and ground state", "method": {"name": "PBE", "program": "dft", "in_general": "The crystal is relaxed with density functional theory in a plane-wave PAW code, using PBE, a GGA functional, with spin. DFT starts from a learned potential's guess (PET-MAD or PET-OMat) where that lies near the starting structure, and from the starting structure too where the guess goes far. A few collinear magnetic orders are tried wherever a moment survives, and the relaxation keeps the starting symmetry unless such an order lowers it. All this is at 0 K, for perfectly ordered crystals, without zero-point energy, spin–orbit coupling, a Hubbard U or long-range dispersion forces."}, "structure": {"cell": {"a": 6.196}, "sites": [["Cd", "4a", 0, 0, 0], ["Se", "4c", 0.25, 0.25, 0.25]], "relaxed_in": "PBE", "starting_structure": "a calculated one from the Materials Project", "before_relaxation": {"space_group": "F-43m", "cell": {"a": 6.141}, "sites": [["Cd", "4a", 0, 0, 0], ["Se", "4c", 0.25, 0.25, 0.25]]}}, "values": {"volume_Å3_per_atom": 29.73, "density_g_per_cm3": 5.34, "formation_energy_eV_per_atom": -0.632, "band_gap_eV": 0.49, "least_direct_gap_eV": 0.49, "magnetic_order": "none"}, "notes_on_the_results": {"notes": ["Relaxed CdSe: space group F-43m, 2 atoms in the primitive cell, 29.73 Å³ per atom, 5.34 g/cm³", "Neighbours: Cd has 4 Se at 2.68 Å [CdSe₄ tetrahedron]. Se has 4 Cd at 2.68 Å.", "Formation energy: −0.632 eV per atom, from hcp Cd (space group P6_3/mmc) and trigonal Se (space group P3_121).", "Magnetism: no moments survive from a start with parallel spins.", "Band gap (PBE): 0.49 eV, direct, at Γ."]}, "run_times": {"this_calculation": ["PBE single point, 3 runs (2 atoms): from 4 s (6×6×6 k-mesh, spin-polarised) to 4 s (9×9×9 k-mesh) on 4 vCPUs (AMD EPYC), summing to 12 s.", "PBE relaxation (2 atoms, 7×7×7 k-mesh, 5 steps): 5 s on 4 vCPUs (AMD EPYC).", "PBE single point with band energies, 2 runs (2 atoms, 7×7×7 k-mesh): 3 s (bands at 2 k-points) and 4 s (bands at 72 k-points) on 4 vCPUs (AMD EPYC).", "Together these used 96 vCPU-seconds."]}}